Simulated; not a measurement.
{"material": "amorphous Al₀.₅Si₀.₅O₁.₂₇N₀.₃₂ on monolayer MoSe₂", "family": "amorphous insulators on monolayer channels", "design": {"channel": "MoSe2", "host": "Si", "guest": "Al", "share": 0.5, "nitrogen": 0.2}, "what": "one cell of amorphous Al₀.₅Si₀.₅O₁.₂₇N₀.₃₂", "formula": "Al24N16O60Si24", "method": "Quenched from the melt with the learned potential PET-MAD, which also gave the vibrations, and relaxed with its cell in r²SCAN (our DFT code). The gap with vibrations is from one snapshot, so its difference from the gap at rest is noisy. A gap is at Γ. It passes over one filled level for every 20 anions, and up to as many empty ones that are spread over fewer than ten atoms. The optical permittivity is from r²SCAN in VASP.", "check_against_measurements": {"summary": "This method failed its check, against 20 barriers for holes by photoemission on MoS₂ and WS₂ of one or more layers. A change of insulator was 1.31 eV off (root mean square), where 0.5 was allowed and predicting no change gives 1.28. The values were 1.0 eV off, and the worst, one each of TiO₂ and ZnO, 2.5 eV. Three changes of channel on silica were 0.95 eV off, against 0.57. Six conduction edges by internal photoemission were from 0.4 eV too low to 1.4 eV too high. These figures are from before hydrogen was tethered to the anions in the melt. The channel's gap, which the barrier for electrons subtracts, is unchecked, as are the density, the permittivity and the bonds.", "properties": {}}, "caveats": ["By our own rule, a cell is partly crystallised if its cations' strongest Bragg peak is over half a perfect crystal's. Glassy ones have 0.15 to 0.4 of it, and some lie between.", "The hybrid's gaps of these glasses can miss those of real films by about 2 eV either way. Silica's is 9.9 eV against a measured 8.9 (Afanas'ev and Stesmans, 2000)."], "quench_ps": 13.8, "partly_crystallised": false, "density_g_cm3": 2.552, "optical_permittivity_zz": 2.686, "gap_ev": {"r2scan": 3.726, "hse06": 4.667, "dielectric_dependent_pbe0": 6.54, "dielectric_dependent_pbe0_with_vibrations": 6.235}, "cations": {"Al": {"anions_around": 4.125, "median_bond_angstrom": 1.811}, "Si": {"anions_around": 3.917, "median_bond_angstrom": 1.643}}, "largest_force_left_ev_angstrom": 0.037, "structure_from_learned_potential": {"lattice_angstrom": [[11.796, 0.0, 0.0], [0.0, 11.796, 0.0], [0.0, 0.0, 11.796]], "sites_fractional": [["O", 0.4593, 0.8343, 0.3514], ["O", 0.2874, 0.6723, 0.2681], ["O", 0.5107, 0.3202, 0.7855], ["N", 0.5687, 0.9991, 0.1221], ["Al", 0.4828, 0.39, 0.4273], ["O", 0.7578, 0.2573, 0.7918], ["Al", 0.1058, 0.3994, 0.7545], ["O", 0.9678, 0.9706, 0.6223], ["Al", 0.9752, 0.2445, 0.1757], ["O", 0.3456, 0.4612, 0.4714], ["O", 0.5774, 0.2681, 0.4043], ["O", 0.9097, 0.7779, 0.5234], ["Si", 0.5607, 0.1268, 0.072], ["N", 0.1648, 0.114, 0.613], ["Al", 0.9822, 0.8316, 0.6597], ["O", 0.3811, 0.8606, 0.1141], ["Al", 0.7645, 0.3254, 0.0428], ["Al", 0.8533, 0.2947, 0.6866], ["Al", 0.273, 0.1949, 0.6899], ["Al", 0.1453, 0.4109, 0.041], ["Si", 0.3656, 0.6895, 0.7684], ["O", 0.9749, 0.9528, 0.9889], ["Si", 0.8372, 0.4306, 0.452], ["Si", 0.8325, 0.0692, 0.2947], ["O", 0.1596, 0.0732, 0.3888], ["Al", 0.2463, 0.3737, 0.4031], ["Si", 0.7203, 0.1496, 0.8644], ["O", 0.5473, 0.7518, 0.0053], ["Al", 0.2917, 0.5385, 0.587], ["O", 0.1453, 0.2551, 0.7672], ["O", 0.3663, 0.2896, 0.3611], ["Si", 0.354, 0.1649, 0.3039], ["O", 0.7775, 0.6632, 0.664], ["N", 0.8939, 0.8145, 0.7859], ["O", 0.5346, 0.2099, 0.1904], ["O", 0.1459, 0.2831, 0.4534], ["Si", 0.9302, 0.8459, 0.3942], ["Al", 0.2461, 0.8049, 0.5885], ["O", 0.0603, 0.1362, 0.103], ["O", 0.4159, 0.9352, 0.8807], ["O", 0.5243, 0.4516, 0.2865], ["O", 0.0963, 0.0365, 0.8218], ["Si", 0.2515, 0.9139, 0.107], ["Si", 0.827, 0.6882, 0.7902], ["N", 0.4556, 0.0748, 0.3554], ["O", 0.5353, 0.4078, 0.568], ["O", 0.9713, 0.1463, 0.4941], ["N", 0.7083, 0.1173, 0.354], ["O", 0.0399, 0.378, 0.1519], ["O", 0.3484, 0.7012, 0.899], ["N", 0.2732, 0.1632, 0.1991], ["Al", 0.0287, 0.4749, 0.2701], ["Si", 0.6701, 0.4819, 0.2618], ["O", 0.0719, 0.4466, 0.9065], ["O", 0.8269, 0.071, 0.9059], ["N", 0.8232, 0.015, 0.1639], ["O", 0.9447, 0.1662, 0.7003], ["O", 0.177, 0.4731, 0.6539], ["N", 0.2458, 0.0385, 0.0119], ["Si", 0.4794, 0.891, 0.7298], ["N", 0.6487, 0.2107, 0.9818], ["Si", 0.1995, 0.5803, 0.2186], ["Al", 0.729, 0.7296, 0.3039], ["Si", 0.1968, 0.1645, 0.084], ["O", 0.718, 0.4507, 0.3853], ["Si", 0.5788, 0.1559, 0.3219], ["O", 0.0651, 0.6106, 0.2228], ["N", 0.5179, 0.9729, 0.6147], ["Al", 0.5114, 0.8859, 0.2145], ["O", 0.2055, 0.2791, 0.011], ["O", 0.9326, 0.4115, 0.3546], ["N", 0.7555, 0.086, 0.5867], ["O", 0.5763, 0.821, 0.7963], ["N", 0.3692, 0.8078, 0.691], ["O", 0.919, 0.5936, 0.8322], ["O", 0.3331, 0.12, 0.8003], ["Si", 0.6476, 0.7798, 0.917], ["O", 0.9222, 0.1741, 0.2895], ["Al", 0.5339, 0.3669, 0.1567], ["Al", 0.8589, 0.9133, 0.898], ["Al", 0.7111, 0.9243, 0.1177], ["Si", 0.3583, 0.0594, 0.9156], ["O", 0.6926, 0.6098, 0.2307], ["N", 0.8088, 0.3238, 0.5434], ["O", 0.6523, 0.834, 0.2285], ["Al", 0.7075, 0.2162, 0.4899], ["Si", 0.1768, 0.9392, 0.3702], ["O", 0.1219, 0.7917, 0.6585], ["Al", 0.1136, 0.9561, 0.9426], ["O", 0.2283, 0.519, 0.0995], ["N", 0.6863, 0.3907, 0.1544], ["Al", 0.3341, 0.7467, 0.3856], ["O", 0.5817, 0.1977, 0.609], ["O", 0.0677, 0.8598, 0.3912], ["O", 0.9504, 0.3934, 0.7506], ["Al", 0.4173, 0.8056, 0.9762], ["Si", 0.9328, 0.4658, 0.8732], ["O", 0.8735, 0.7657, 0.3028], ["Al", 0.9055, 0.077, 0.0496], ["O", 0.7164, 0.6706, 0.8707], ["N", 0.736, 0.8703, 0.9762], ["Si", 0.8962, 0.0768, 0.5861], ["O", 0.839, 0.4206, 0.9553], ["O", 0.4492, 0.146, 0.9803], ["Si", 0.4999, 0.3071, 0.6507], ["O", 0.8727, 0.5539, 0.5051], ["Si", 0.8089, 0.6719, 0.5324], ["O", 0.2104, 0.9254, 0.2354], ["O", 0.4649, 0.3737, 0.031], ["O", 0.6336, 0.0683, 0.789], ["Al", 0.4372, 0.9522, 0.4586], ["N", 0.2837, 0.8902, 0.458], ["O", 0.8744, 0.2281, 0.0668], ["Si", 0.0785, 0.1306, 0.7275], ["Al", 0.5103, 0.2886, 0.9248], ["O", 0.2868, 0.6752, 0.5135], ["O", 0.3707, 0.272, 0.6197], ["O", 0.181, 0.8411, 0.0156], ["Si", 0.108, 0.1572, 0.4875], ["O", 0.1804, 0.4683, 0.3114], ["O", 0.3729, 0.5726, 0.7086], ["O", 0.8761, 0.9718, 0.3904], ["O", 0.7083, 0.7095, 0.4507], ["Si", 0.6272, 0.0707, 0.6491]]}, "structure_after_r2scan": {"lattice_angstrom": [[11.802, -0.159, 0.025], [-0.159, 11.967, 0.229], [0.025, 0.229, 11.549]], "sites_fractional": [["O", 0.454, 0.841, 0.3534], ["O", 0.2882, 0.6787, 0.2616], ["O", 0.5118, 0.317, 0.7814], ["N", 0.5692, 0.9993, 0.1322], ["Al", 0.4914, 0.3944, 0.4197], ["O", 0.7604, 0.256, 0.795], ["Al", 0.1104, 0.3958, 0.753], ["O", 0.964, 0.972, 0.6261], ["Al", 0.9798, 0.2431, 0.17], ["O", 0.3548, 0.4645, 0.4654], ["O", 0.5841, 0.2733, 0.4005], ["O", 0.8979, 0.7795, 0.53], ["Si", 0.5588, 0.1242, 0.0772], ["N", 0.1637, 0.12, 0.6091], ["Al", 0.9762, 0.8329, 0.664], ["O", 0.3772, 0.8631, 0.1152], ["Al", 0.7691, 0.3207, 0.04], ["Al", 0.858, 0.2938, 0.6886], ["Al", 0.2737, 0.198, 0.6842], ["Al", 0.1531, 0.4122, 0.0389], ["Si", 0.3687, 0.6838, 0.7703], ["O", 0.9725, 0.9514, 0.9934], ["Si", 0.8391, 0.4371, 0.4562], ["Si", 0.831, 0.0716, 0.2978], ["O", 0.1426, 0.0674, 0.3854], ["Al", 0.255, 0.3764, 0.3976], ["Si", 0.72, 0.1465, 0.8679], ["O", 0.5385, 0.7539, 0.0214], ["Al", 0.2984, 0.5383, 0.581], ["O", 0.1476, 0.2533, 0.7672], ["O", 0.3737, 0.3008, 0.345], ["Si", 0.3624, 0.1737, 0.299], ["O", 0.7635, 0.663, 0.6728], ["N", 0.887, 0.8132, 0.7931], ["O", 0.5315, 0.2093, 0.192], ["O", 0.1527, 0.278, 0.4344], ["Si", 0.9236, 0.8488, 0.3984], ["Al", 0.2397, 0.7998, 0.5906], ["O", 0.0615, 0.1358, 0.1015], ["O", 0.41, 0.9342, 0.8801], ["O", 0.5345, 0.4572, 0.2766], ["O", 0.0966, 0.0341, 0.8197], ["Si", 0.2493, 0.9147, 0.108], ["Si", 0.8189, 0.6875, 0.7989], ["N", 0.453, 0.0856, 0.3676], ["O", 0.5442, 0.4083, 0.5621], ["O", 0.9686, 0.1513, 0.4948], ["N", 0.7086, 0.1196, 0.3577], ["O", 0.0462, 0.3763, 0.1516], ["O", 0.35, 0.6919, 0.9037], ["N", 0.2745, 0.1548, 0.2005], ["Al", 0.0354, 0.4737, 0.267], ["Si", 0.6812, 0.4831, 0.2521], ["O", 0.0776, 0.4493, 0.9019], ["O", 0.8259, 0.0683, 0.9069], ["N", 0.8227, 0.0163, 0.1673], ["O", 0.9454, 0.1662, 0.7036], ["O", 0.1839, 0.4659, 0.646], ["N", 0.2435, 0.0391, 0.0108], ["Si", 0.4722, 0.8892, 0.7351], ["N", 0.6501, 0.2069, 0.9853], ["Si", 0.2042, 0.584, 0.2106], ["Al", 0.7302, 0.7233, 0.2999], ["Si", 0.199, 0.1638, 0.0831], ["O", 0.7246, 0.4564, 0.3814], ["Si", 0.5797, 0.1579, 0.3282], ["O", 0.0694, 0.6077, 0.2095], ["N", 0.5139, 0.9739, 0.6183], ["Al", 0.5101, 0.8757, 0.2107], ["O", 0.2094, 0.2818, 0.0106], ["O", 0.9398, 0.4232, 0.3636], ["N", 0.7543, 0.0872, 0.5927], ["O", 0.565, 0.8148, 0.8051], ["N", 0.3641, 0.804, 0.6929], ["O", 0.9151, 0.5938, 0.8275], ["O", 0.3363, 0.1214, 0.7949], ["Si", 0.6409, 0.7779, 0.929], ["O", 0.9207, 0.1774, 0.2884], ["Al", 0.541, 0.3673, 0.1532], ["Al", 0.8552, 0.9118, 0.903], ["Al", 0.7095, 0.9261, 0.1235], ["Si", 0.3573, 0.0581, 0.9133], ["O", 0.7087, 0.6095, 0.2159], ["N", 0.8093, 0.3258, 0.5453], ["O", 0.6489, 0.8264, 0.2303], ["Al", 0.7103, 0.2186, 0.4914], ["Si", 0.1693, 0.9388, 0.3728], ["O", 0.1135, 0.7901, 0.6597], ["Al", 0.11, 0.9531, 0.9433], ["O", 0.2362, 0.5215, 0.0932], ["N", 0.6941, 0.387, 0.1517], ["Al", 0.327, 0.7532, 0.3825], ["O", 0.5832, 0.1972, 0.6083], ["O", 0.061, 0.8564, 0.3976], ["O", 0.9558, 0.3946, 0.747], ["Al", 0.4091, 0.8012, 0.9793], ["Si", 0.9379, 0.4678, 0.8678], ["O", 0.8705, 0.7728, 0.303], ["Al", 0.9083, 0.0763, 0.049], ["O", 0.7105, 0.671, 0.8866], ["N", 0.7293, 0.8715, 0.9815], ["Si", 0.8942, 0.0775, 0.5896], ["O", 0.8443, 0.4191, 0.9525], ["O", 0.4494, 0.141, 0.981], ["Si", 0.5039, 0.3054, 0.6446], ["O", 0.8683, 0.556, 0.5176], ["Si", 0.8008, 0.669, 0.5391], ["O", 0.2024, 0.9216, 0.2361], ["O", 0.4698, 0.3688, 0.0269], ["O", 0.6287, 0.0688, 0.7957], ["Al", 0.4314, 0.9554, 0.461], ["N", 0.2777, 0.8915, 0.4594], ["O", 0.8793, 0.226, 0.0598], ["Si", 0.079, 0.1319, 0.7261], ["Al", 0.5137, 0.2843, 0.9234], ["O", 0.2824, 0.6759, 0.5122], ["O", 0.3744, 0.2729, 0.6091], ["O", 0.1823, 0.841, 0.0143], ["Si", 0.1054, 0.1571, 0.4799], ["O", 0.186, 0.4738, 0.3094], ["O", 0.3763, 0.5718, 0.7075], ["O", 0.8736, 0.9737, 0.3968], ["O", 0.7031, 0.6974, 0.4489], ["Si", 0.6238, 0.0703, 0.6527]]}, "run_times": ["r²SCAN and HSE06 on the channel in our DFT code, 2 runs (3 to 12 atoms): 10 to 58 s each on 16 vCPUs (AMD EPYC).", "melt, quench and vibrations of the glass with PET-MAD, 6 runs (124 atoms): 2,225 to 3,241 s each on 4 vCPUs (AMD EPYC).", "r²SCAN relaxation of the glass in our DFT code, 6 runs (124 atoms): 115 to 308 s each on 16 vCPUs (AMD EPYC, Intel Xeon).", "levels of the glass in our DFT code, once with HSE06 and twice with dielectric-dependent PBE0, 6 runs (124 atoms): 202 to 381 s each on 16 vCPUs (AMD EPYC, Intel Xeon).", "melt and quench of the film with PET-MAD, 16 runs (157 atoms): 2,456 to 3,215 s each on 4 vCPUs (AMD EPYC).", "relaxation of the sheet on the film with PET-MAD and D3, 16 runs (193 atoms): 375 to 791 s each on 4 vCPUs (AMD EPYC).", "r²SCAN+rVV10 relaxation of the stack in our DFT code, 16 runs (193 atoms): 83 to 189 s each on 16 vCPUs (AMD EPYC, Intel Xeon)."]}